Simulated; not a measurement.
{"formula": "VBO3", "space_group": "P2_1/m", "property": "band gap", "method": {"name": "HSE06, without phonons or spin–orbit coupling", "program": "dft", "known_error": "In our tests on seven magnetic oxides of Ti or V, HSE06's gap was 0.9 to 2.2 eV wider than the measured one."}, "notes": ["The least direct gap is taken within one spin.", "Excitations within a partly filled d shell can absorb light far below this gap.", "Coordinates of k are in the reciprocal axes of the conventional cell.", "The remaining notes are on the crystal's structure and ground state.", "r²SCAN+U can choose the wrong magnetic order, or give one to a crystal that really has none.", "With a U, an order of the d orbitals can distort a crystal far more than it really does."], "values": {"band_gap_eV": 3.01, "gap_type": "indirect", "valence_top_at": "zone-boundary point k = (0, 0.5, 0.5)", "conduction_bottom_at": "zone-boundary point k = (0, 0, 0.5)", "least_direct_gap_eV": 3.05, "least_direct_gap_at": "zone-boundary point k = (0, 0, 0.5)", "sizes_of_the_largest_moments_within_atomic_spheres_μB": {"V": 1.56}}, "structure": {"cell": {"a": 3.131, "b": 7.257, "c": 4.397, "beta": 108.57}, "sites": [["V", "2a", 0, 0, 0], ["B", "2e", 0.2757, 0.25, 0.562], ["O", "2e", 0.1075, 0.25, 0.2352], ["O", "4f", 0.3612, 0.0885, 0.735]], "relaxed_in": "r²SCAN+U (U = 1 eV on V)", "starting_structure": "a calculated one from the Alexandria database"}, "ground_state": {"method": "r²SCAN+U", "program": "dft", "energy_above_hull_meV_per_atom": 45, "band_gap_eV": 1.49, "magnetic_order": "ferromagnetic"}, "notes_on_the_results": {"notes": ["Both edges belong to the majority spin.", "The remaining notes are on the crystal's structure and ground state.", "The crystal's relaxation began in space group Cmcm with 10 atoms in the primitive cell, and didn't keep that symmetry.", "The crystal lies 45 meV per atom above another structure of this formula, a measured one (COD 7209472) in space group R-3c."]}, "run_times": {"this_property": ["HSE06 single point with band energies (10 atoms, 90 k-points, bands at 12 k-points, spin-polarised): 32 s on 16 vCPUs (AMD EPYC)."]}}